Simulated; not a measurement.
{"formula": "VPt2", "space_group": "Cmcm", "property": "magnetocrystalline anisotropy and orbital moments", "method": {"name": "r²SCAN with spin–orbit coupling, in the projected form, by second variation, summed by tetrahedra", "program": "dft", "known_error": "On 20 ferromagnetic metals in our tests, given their measured structures and orders, it had the measured easy direction for 16 and the anisotropy constant within a factor of two for 10, but another order can reverse its sign. r²SCAN has no unique form for spins that can tilt. On 60 random magnets with small cells, in the DFT code but with smearing, older PAW data and coarser k-meshes, the spin–orbit part in its multicollinear form, which we trust less, differed from the projected form's by a median of 21%, and had the other sign for 6. In the projected form, second variation came within 10% of self-consistent runs for 56 of the 58 of those that had both."}, "notes": ["The anisotropy is for 0 K, and includes the dipolar energy. We haven't tested the orbital moments against measurements.", "The remaining notes are on the crystal's structure and ground state.", "r²SCAN can give a metal moments that are too large, or that the real one lacks, and can choose the wrong order."], "caution": "Some of these results are doubtful; see the notes after them.", "values": {"anisotropy_constant_MJ_per_m3": 0.0023, "anisotropy_energy_meV_per_magnetic_atom": 0.0006, "hard_axis": "c", "direction_is_clear_of_the_k_point_error": false, "orbital_moments_μB": {"spins along b": {"V": 0.047, "Pt": 0.002}, "spins along a": {"V": 0.06, "Pt": -0.009}}}, "structure": {"cell": {"a": 8.261, "b": 4.723, "c": 4.485}, "sites": [["V", "4c", 0, 0.1916, 0.25], ["Pt", "8g", 0.1632, 0.6798, 0.25]], "relaxed_in": "r²SCAN", "starting_structure": "a calculated one from the Alexandria database"}, "ground_state": {"method": "r²SCAN", "program": "dft", "energy_above_hull_meV_per_atom": 45, "magnetic_order": "antiferromagnetic"}, "notes_on_the_results": {"notes": ["In the calculated order, spins are parallel out to 4.48 Å, and opposed in 2/3 of the V–V pairs at 4.73 Å and in all at 4.76 Å. The real crystal's pattern can be another.", "Spin–orbit coupling is added to the collinear state by second variation. In r²SCAN the spin moments within atomic spheres are V ±0.91 μB.", "The easiest direction comes out as b. Spins along a cost 0.001 meV per magnetic atom more, and along c, the hardest, 0.568. The barrier between the first two is K = 0.002 MJ/m³, to within about 0.121 from the k-points and how they are summed. K is too near its error, so which direction is easier isn't settled.", "In meV per magnetic atom, the energy along a less that along b is made of +0.049 from spin–orbit coupling in second variation with smearing, −0.059 from removing the smearing and +0.011 from the dipolar fields between the atoms (without a sample's shape). Half the change in each element's spin–orbit energy is V +0.062, Pt −0.088. That splits what two elements cause together equally between them, and would add up to the first part if second order were exact. Here the shares add up to −0.026, which is far from it, so they are at best a rough guide to which element causes the anisotropy.", "Orbital moments are means over a site's atoms, projected on orthogonalised (Löwdin) atomic orbitals, in second variation, and positive where parallel to the atom's spin.", "The elements' parts nearly cancel, so second variation may be far off a self-consistent result.", "The dipolar part is summed over the spin density of the run without spin–orbit coupling. It leaves out each atom's field on itself, taking an atom to be all the points that lie nearest to it. With touching spheres as the atoms, it would be +0.0114 meV per magnetic atom, in place of +0.0112.", "In its projected form, r²SCAN sees the spin density only along the direction that is being tested, so a tilt of the spins away from that direction has no exchange field.", "The finest k-mesh has 5,832 points. The directions' energies are summed on it by tetrahedra, which have no smearing but converge more slowly with the k-mesh. The density, the spin and orbital moments and the elements' shares have a Gaussian smearing of 0.1 eV. The PAW data and the cutoff, of 627 eV, are the defaults of the DFT code.", "The remaining notes are on the crystal's structure and ground state.", "The crystal lies 45 meV per atom above another structure of this formula, a measured one (COD 1538092) in space group Immm."]}, "run_times": {"this_property": ["r²SCAN single point (12 atoms, 216 k-points, spin-polarised): 16 s on 8 vCPUs (Intel Xeon).", "NumPy and SciPy, dipolar sum over the spin density: 4 s on 8 vCPUs (Intel Xeon).", "r²SCAN single point with force-theorem magnetic anisotropy, continued from the converged state, 2 runs (12 atoms, 216 k-points, spin-polarised): 3.9 min (1,728-point k-mesh for the non-self-consistent bands) and 8.9 min (5,832-point k-mesh for the non-self-consistent bands) on 8 vCPUs (Intel Xeon).", "Together these used 1.7 vCPU-hours."]}}